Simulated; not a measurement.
{"formula": "ZrCr3", "space_group": "R-3m", "property": "plasma frequency and Fermi velocity", "method": {"name": "r²SCAN", "program": "The DFT code and BoltzTraP2 26.3.1", "known_error": "In our tests on 28 metals, its plasma frequencies missed the measured ones by 13% in the median and were mostly too high, most of all in the magnets Fe and FeSn, at 1.7 and 2.6 times the measured."}, "notes": ["BoltzTraP2 interpolated the bands from 132 irreducible k-points. The sums over the Fermi surface are at 300 K, without spin–orbit coupling. The plasma frequency is Drude's, unscreened. All electrons are taken to have one mean free path λ, which isn't calculated. Correlations that make electrons heavier are left out.", "These are the figures of the magnetic order that is given, and can change much with that order.", "The remaining notes are on the crystal's structure and ground state.", "r²SCAN puts the magnetic metals Cr, Fe and Co too low in energy beside many of their compounds, so one that has been made can seem unstable, most of all where that element is among its competing phases.", "r²SCAN can give a metal moments that are too large, or that the real one lacks, and can choose the wrong order.", "r²SCAN's large moments on Cr made several metals' volumes over 5% too large in our tests."], "caution": "The crystal's structure or ground state is in some doubt; see the notes after the results.", "values": {"plasma_frequency_eV": 1.78, "rms_fermi_velocity_1e5_m_per_s": 1.9, "resistivity_times_mean_free_path_1e-16_ohm_m2": 32.2, "lowest_plasma_frequency_eV": 1.54, "highest_plasma_frequency_eV": 2.19, "resistivity_times_mean_free_path_along_best_axis_1e-16_ohm_m2": 22.5, "resistivity_times_mean_free_path_along_worst_axis_1e-16_ohm_m2": 41.1, "spin_polarisation_of_current_percent": -4}, "structure": {"cell": {"a": 5.442, "c": 22.876}, "sites": [["Zr", "3a", 0, 0, 0], ["Zr", "6c", 0, 0, 0.1424], ["Cr", "3b", 0, 0, 0.5], ["Cr", "6c", 0, 0, 0.3337], ["Cr", "18h", 0.1678, 0.8322, 0.4152]], "relaxed_in": "r²SCAN", "starting_structure": "a guess, made by putting other elements into a known structure and scaling its cell"}, "ground_state": {"method": "r²SCAN", "program": "dft", "energy_above_hull_meV_per_atom": 230, "magnetic_order": "ferrimagnetic"}, "notes_on_the_results": {"notes": ["The plasma frequency is 1.54 eV in the ab plane and 2.19 along c, with a root mean square of 1.78.", "The resistivity times λ is 41.1 × 10⁻¹⁶ Ω m² in the ab plane and 22.5 along c, with a harmonic mean of 32.2.", "The mean plasma frequency is 1.24 eV for the majority spin and 1.29 eV for the minority spin, which add in squares. In these sums the two spins have 0.13 and 0.42 states per eV and atom, with root-mean-square velocities of 2.74 and 1.56 × 10⁵ m/s. With one relaxation time, the current's spin polarisation is 4%, in favour of the minority spin.", "The remaining notes are on the crystal's structure and ground state.", "The crystal's relaxation moved far from the starting structure."]}, "run_times": {"this_property": ["r²SCAN single point with band energies, 3 runs (12 atoms, 500 k-points, spin-polarised): from 21 s (bands at 48 k-points) to 39 s (bands at 320 k-points) on 16 vCPUs (AMD EPYC), summing to 87 s.", "BoltzTraP2, band interpolation and Boltzmann transport, 2 runs (12 atoms): 5 s (15 bands, 48 irreducible k-points) and 6 s (14 bands, 132 irreducible k-points) on 4 vCPUs (AMD EPYC).", "Together these used 24 vCPU-minutes."]}}